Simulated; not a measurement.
{"series": "Responses to fields and strains: Fluorite oxides with 1 Be on cation sites and 1 anion vacancy, in a cell of 32 formula units, as a (111) film at -2% strain", "what_changes": "the host", "about": "These values are gathered from the members' own records, and the series may have further members that aren't given here. A pair of members is compared in the methods that have both. The methods disagree on it if two put it in opposite orders, each by more than any stated margin, and it's otherwise too close to tell if one is within that margin. Signs are counted likewise. A percentage is null where the mean size is within the margin. Agreement between methods doesn't show that they're right.", "quantities": [{"quantity": "the polar phase's static permittivity normal to the film", "methods_and_checks": ["DFT, for one domain at 0 K, from structures that the learned potential PET-MAD proposed. Each functional has its own relaxations. Against measurements, the static permittivity of stress-free cells in r²SCAN+rVV10 had errors of −31 to +145% (8 values) in HfO2 and its alloys and −11 to +27% (6 values) in ZrO2 and its alloys."], "members": [{"member": "Hf0.5Zr0.5O2", "r²SCAN+rVV10": 23.2, "r²SCAN": 24.3, "PBEsol": 24.5, "LDA": 23.0}, {"member": "HfO2", "r²SCAN+rVV10": 21.3, "r²SCAN": 22.0, "PBEsol": 22.7, "LDA": 21.5}, {"member": "ZrO2", "r²SCAN+rVV10": 25.4, "r²SCAN": 26.4, "PBEsol": 26.9, "LDA": 25.1}], "agreement": {"margin": 0.3, "all methods": {"on_each_member's_sign": {"agree": 3, "disagree": 0}, "on_each_pair's_order": {"agree": 3, "disagree": 0}}, "r²SCAN against r²SCAN+rVV10": {"on_each_member's_sign": {"agree": 3, "disagree": 0}, "on_each_pair's_order": {"agree": 3, "disagree": 0}, "mean_difference": 0.933, "mean_absolute_difference_as_percent_of_the_mean_size": 4.0, "mean_absolute_difference_in_changes_between_members_as_percent_of_their_mean_size": 9.8}, "PBEsol against r²SCAN+rVV10": {"on_each_member's_sign": {"agree": 3, "disagree": 0}, "on_each_pair's_order": {"agree": 3, "disagree": 0}, "mean_difference": 1.4, "mean_absolute_difference_as_percent_of_the_mean_size": 6.0, "mean_absolute_difference_in_changes_between_members_as_percent_of_their_mean_size": 4.9}, "LDA against r²SCAN+rVV10": {"on_each_member's_sign": {"agree": 3, "disagree": 0}, "on_each_pair's_order": {"agree": 3, "disagree": 0}, "mean_difference": -0.1, "mean_absolute_difference_as_percent_of_the_mean_size": 1.0, "mean_absolute_difference_in_changes_between_members_as_percent_of_their_mean_size": 12.2}}}, {"quantity": "the polar phase's e33, in C/m²", "methods_and_checks": ["DFT, for one domain at 0 K, from structures that the learned potential PET-MAD proposed. Each functional has its own relaxations. Signs are for an axis along the polarisation, as counted from the fluorite structure. This quantity wasn't checked against measurements in HfO2 or ZrO2."], "members": [{"member": "Hf0.5Zr0.5O2", "r²SCAN+rVV10": -1.78, "r²SCAN": -2.02, "PBEsol": -1.7, "LDA": -1.94}, {"member": "HfO2", "r²SCAN": -1.73, "PBEsol": -1.86, "LDA": -2.07}, {"member": "ZrO2", "r²SCAN": -2.18, "PBEsol": -2.33, "LDA": -2.66}]}, {"quantity": "the polar phase's d33 with its plane clamped, in pm/V", "methods_and_checks": ["DFT, for one domain at 0 K, from structures that the learned potential PET-MAD proposed. Each functional has its own relaxations. Signs are for an axis along the polarisation, as counted from the fluorite structure. This quantity wasn't checked against measurements in HfO2 or ZrO2."], "members": [{"member": "Hf0.5Zr0.5O2", "r²SCAN+rVV10": -3.15, "r²SCAN": -3.83, "PBEsol": -3.15, "LDA": -2.74}, {"member": "HfO2", "r²SCAN": -2.58, "PBEsol": -2.42, "LDA": -2.15}, {"member": "ZrO2", "r²SCAN": -3.71, "PBEsol": -3.45, "LDA": -3.21}]}, {"quantity": "the tetragonal phase's static permittivity normal to the film, with its fourfold axis at about 55° to the film's normal", "methods_and_checks": ["DFT, for one domain at 0 K, from structures that the learned potential PET-MAD proposed. Each functional has its own relaxations. Against measurements, the static permittivity of stress-free cells in r²SCAN+rVV10 had errors of −31 to +145% (8 values) in HfO2 and its alloys and −11 to +27% (6 values) in ZrO2 and its alloys."], "members": [{"member": "Hf0.5Zr0.5O2", "note": "In every method the tetragonal cell has distorted with the cell's own period, and only 52 to 66% of the Hf and Zr that could have eight bonds keep them. That can halve its permittivity.", "r²SCAN+rVV10": 29.1, "r²SCAN": 27.8, "PBEsol": 30.6, "LDA": 31.5}, {"member": "HfO2", "note": "In every method the tetragonal cell has distorted with the cell's own period, and only 37% of the Hf and Zr that could have eight bonds keep them. That can halve its permittivity.", "r²SCAN+rVV10": 29.3, "r²SCAN": 29.8, "PBEsol": 31.2, "LDA": 29.8}, {"member": "ZrO2", "note": "In r²SCAN the tetragonal cell has distorted with the cell's own period, and only 70% of the Hf and Zr that could have eight bonds keep them. That can halve its permittivity. The other methods are in a less distorted form. The tetragonal phase's ions don't respond linearly to fields of ±1 MV/cm in r²SCAN+rVV10, so its linear values may hold only for much smaller ones.", "r²SCAN+rVV10": 50.4, "r²SCAN": 55.6, "PBEsol": 52.2, "LDA": 41.0}], "agreement": {"margin": 0.4, "all methods": {"on_each_member's_sign": {"agree": 3, "disagree": 0}, "on_each_pair's_order": {"agree": 2, "disagree": 1}}, "r²SCAN against r²SCAN+rVV10": {"on_each_member's_sign": {"agree": 3, "disagree": 0}, "on_each_pair's_order": {"agree": 2, "disagree": 0, "too_close_to_tell": 1}, "mean_difference": 1.47, "mean_absolute_difference_as_percent_of_the_mean_size": 6.4, "mean_absolute_difference_in_changes_between_members_as_percent_of_their_mean_size": 30.5}, "PBEsol against r²SCAN+rVV10": {"on_each_member's_sign": {"agree": 3, "disagree": 0}, "on_each_pair's_order": {"agree": 2, "disagree": 0, "too_close_to_tell": 1}, "mean_difference": 1.73, "mean_absolute_difference_as_percent_of_the_mean_size": 4.8, "mean_absolute_difference_in_changes_between_members_as_percent_of_their_mean_size": 1.9}, "LDA against r²SCAN+rVV10": {"on_each_member's_sign": {"agree": 3, "disagree": 0}, "on_each_pair's_order": {"agree": 2, "disagree": 0, "too_close_to_tell": 1}, "mean_difference": -2.17, "mean_absolute_difference_as_percent_of_the_mean_size": 11.3, "mean_absolute_difference_in_changes_between_members_as_percent_of_their_mean_size": 55.4}}}, {"quantity": "the monoclinic phase's static permittivity normal to the film, with its long axis (when stress-free) at about 55° to the film's normal, its twofold axis at about 55° to the film's normal and the normal within its acute angle", "methods_and_checks": ["DFT, for one domain at 0 K, from structures that the learned potential PET-MAD proposed. Each functional has its own relaxations. Against measurements, the static permittivity of stress-free cells in r²SCAN+rVV10 had errors of −31 to +145% (8 values) in HfO2 and its alloys and −11 to +27% (6 values) in ZrO2 and its alloys."], "members": [{"member": "Hf0.5Zr0.5O2", "note": "In every method the monoclinic cell lies 36 to 43% of the way from the pure phase to the tetragonal phase, so its permittivity can be far from an undistorted one's.", "r²SCAN+rVV10": 21.9, "r²SCAN": 22.4, "PBEsol": 22.8, "LDA": 22.1}, {"member": "HfO2", "note": "In every method the monoclinic cell lies 30 to 32% of the way from the pure phase to the tetragonal phase, so its permittivity can be far from an undistorted one's.", "r²SCAN+rVV10": 20.3, "r²SCAN": 20.8, "PBEsol": 21.4, "LDA": 20.2}], "agreement": {"margin": 0.2, "all methods": {"on_each_member's_sign": {"agree": 2, "disagree": 0}, "on_each_pair's_order": {"agree": 1, "disagree": 0}}, "r²SCAN against r²SCAN+rVV10": {"on_each_member's_sign": {"agree": 2, "disagree": 0}, "on_each_pair's_order": {"agree": 1, "disagree": 0}, "mean_difference": 0.5, "mean_absolute_difference_as_percent_of_the_mean_size": 2.4, "mean_absolute_difference_in_changes_between_members_as_percent_of_their_mean_size": 0.0}, "PBEsol against r²SCAN+rVV10": {"on_each_member's_sign": {"agree": 2, "disagree": 0}, "on_each_pair's_order": {"agree": 1, "disagree": 0}, "mean_difference": 1.0, "mean_absolute_difference_as_percent_of_the_mean_size": 4.7, "mean_absolute_difference_in_changes_between_members_as_percent_of_their_mean_size": 12.5}, "LDA against r²SCAN+rVV10": {"on_each_member's_sign": {"agree": 2, "disagree": 0}, "on_each_pair's_order": {"agree": 1, "disagree": 0}, "mean_difference": 0.05, "mean_absolute_difference_as_percent_of_the_mean_size": 0.7, "mean_absolute_difference_in_changes_between_members_as_percent_of_their_mean_size": 18.8}}}]}